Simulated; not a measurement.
{"formula": "BiSiTe3", "space_group": "P-31m", "property": "effective masses", "method": {"name": "HSE06 with spin–orbit coupling and without phonons, as the bare bands' conductivity masses, averaged over each edge's carriers at 300 K", "program": "dft"}, "notes": ["Coordinates of k are in the reciprocal axes of the conventional cell.", "The remaining notes are on the crystal's structure and ground state.", "The ground state's two gaps alone don't show whether spin–orbit coupling has inverted the bands.", "Without spin–orbit coupling, the gap in r²SCAN+rVV10 of a compound of Pb, Bi or Po can be far wider than the real one, as it is in PbTe and Bi₂Te₃.", "With spin–orbit coupling a gap in r²SCAN+rVV10 is usually too narrow, unless the bands are inverted, so it needn't be nearer the real one than the gap without."], "caution": "Some of these results are doubtful; see the notes after them.", "structure": {"cell": {"a": 7.294, "c": 7.307}, "sites": [["Bi", "2c", "1/3", "2/3", 0], ["Si", "2e", 0, 0, 0.1583], ["Te", "6k", 0.3265, 0, 0.2724]], "relaxed_in": "r²SCAN+rVV10", "starting_structure": "a calculated one, made by putting other elements into a structure from the Materials Project or the Crystallography Open Database and relaxing it with the learned potential PET-OMat"}, "values": {"electron_mass_mₑ": 0.14, "electron_mass_in_the_lightest_direction_mₑ": 0.1, "electron_mass_in_the_heaviest_direction_mₑ": 0.55, "electron_density_of_states_mass_mₑ": 0.15, "effective_density_of_conduction_states_at_300_K_per_cm3": 1.5e+18, "hole_mass_mₑ": 0.39, "hole_mass_in_the_lightest_direction_mₑ": 0.34, "hole_mass_in_the_heaviest_direction_mₑ": 0.43, "hole_density_of_states_mass_mₑ": 0.29, "effective_density_of_valence_states_at_300_K_per_cm3": 3.9e+18}, "ground_state": {"method": "r²SCAN+rVV10", "program": "dft", "energy_above_hull_meV_per_atom": 0, "magnetic_order": "none"}, "notes_on_the_results": {"notes": ["Electrons at 300 K, from the DFT code's levels in HSE06, with spin–orbit coupling. The sums are on a k-mesh of 16,184 points, which is filled where there are carriers. HSE06's levels were found at 21 distinct points, and give a gap of 0.35 eV. The electrons lie in one valley at A. Another minimum is 0.39 eV further from the gap, in two valleys near k = (0.33, 0.33, 0.09).", "Over all their valleys, the conductivity mass is 0.10 mₑ in the ab plane and 0.55 along c, with a harmonic mean of 0.14. The density-of-states mass is 0.15 mₑ, and so the complexity factor is 1.1, which is that mass over the conductivity mass's harmonic mean in all three directions, both unrounded, to the power 3/2. Among the calculated states within 0.1 eV of the edge, the next band lies at least 0.69 eV higher at the same wavevector.", "The least direct gap is only 0.35 eV. Light masses often go nearly as that gap, and then share HSE06's error in it. Their mean at 300 K can be well above the mass at the edge itself.", "Holes at 300 K, from the DFT code's levels in HSE06, with spin–orbit coupling. The sums are on a k-mesh of 8,000 points, which is filled where there are carriers. HSE06's levels were found at 21 distinct points, and give a gap of 0.35 eV. The holes lie in one valley at A.", "Over all their valleys, the conductivity mass is 0.43 mₑ in the ab plane and 0.34 along c, with a harmonic mean of 0.39. The density-of-states mass is 0.29 mₑ, and so the complexity factor is 0.6, which is that mass over the conductivity mass's harmonic mean in all three directions, both unrounded, to the power 3/2. Among the calculated states within 0.1 eV of the edge, the next band lies at least 0.60 eV lower at the same wavevector.", "The sums are corrected by the error that their k-mesh leaves in r²SCAN, which changes the mean mass by 8%."], "on_the_method": {"known_error": "We have no test on so narrow a gap, and in our tests on 15 crystals without moments and with gaps over 1 eV, HSE06's electron masses were typically 10% from the measured ones, while holes' are less sure."}}, "run_times": {"this_property": ["HSE06 single point with band energies (10 atoms, 4×4×4 k-mesh, bands at 2 k-points): 49 s on 16 vCPUs (AMD EPYC).", "r²SCAN single point with band energies, 2 runs (10 atoms, 3×3×3 k-mesh, bands at 30 k-points): 9 s each on 4 vCPUs (AMD EPYC).", "r²SCAN+SOC single point with band energies, 25 runs (10 atoms, 3×3×3 k-mesh): from 10 s (bands at 1 k-point) to 63 s (bands at 40 k-points) on 32 vCPUs, summing to 11 min.", "HSE06+SOC single point with band energies, 9 runs (10 atoms, 3×3×3 k-mesh): from 2.4 min (bands at 1 k-point) to 8.6 min (bands at 8 k-points) on 32 vCPUs, summing to 45 min.", "Together these used 30 vCPU-hours."]}}